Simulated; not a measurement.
{"formula": "TiFe5Co6", "space_group": "Cmmm", "property": "electric field gradients and quadrupole couplings", "method": {"name": "r²SCAN", "program": "dft", "known_error": "In our tests on 74 crystals, none a known magnet or with a U, 83 quadrupole couplings lay typically 10% from the measured ones, but small ones can be far off, and in four salts with nearly degenerate d orbitals Fe's Mössbauer splittings were mostly 1.6 to 3 times too large."}, "notes": ["The gradients are for atoms at rest. Vzz is the tensor's principal value of largest size. A coupling is the size of eQVzz/h, for the isotope's tabulated quadrupole moment Q (Stone, IAEA, INDC(NDS)-0833, 2021). A site's number counts its element's sites in the structure's order.", "At Ti, Fe1, Fe2 and Fe3, a coarser mesh of k-points may change the gradient by up to a quarter, or by 0.04 × 10²¹ V/m² where it is small.", "The gradients are those of the magnetic state, whose order, uneven filling of the orbitals or slight distortion can give a site a gradient or an asymmetry that the structure's symmetry forbids. Where it makes a site's atoms differ, the largest is given. An NQR line leaves out the hyperfine field of that order, which would split it.", "The remaining notes are on the crystal's structure and ground state.", "r²SCAN puts the magnetic metals Cr, Fe and Co too low in energy beside many of their compounds, so one that has been made can seem unstable, most of all where that element is among its competing phases.", "r²SCAN can give a metal moments that are too large, or that the real one lacks, and can choose the wrong order."], "caution": "Some of these results are doubtful; see the notes after them.", "values": {"sites": {"Ti": {"Vzz_1e21_V_per_m2": -0.52, "asymmetry": 0.42, "isotope": "49Ti", "quadrupole_coupling_size_MHz": 3.11, "highest_NQR_line_MHz": 0.654}, "Fe1": {"Vzz_1e21_V_per_m2": 0.32, "asymmetry": 0.5}, "Fe2": {"Vzz_1e21_V_per_m2": 0.34, "asymmetry": 0.48}, "Fe3": {"Vzz_1e21_V_per_m2": 0.16, "asymmetry": 0.09}, "Co1": {"Vzz_1e21_V_per_m2": 1.31, "asymmetry": 0.89, "Vzz_axis": "along a", "isotope": "59Co", "quadrupole_coupling_size_MHz": 13.3, "highest_NQR_line_MHz": 2.6}, "Co2": {"Vzz_1e21_V_per_m2": 1.17, "asymmetry": 0.2, "Vzz_axis": "along its bonds to Fe and Ti", "isotope": "59Co", "quadrupole_coupling_size_MHz": 11.9, "highest_NQR_line_MHz": 2.53}}}, "structure": {"cell": {"a": 4.042, "b": 12.144, "c": 5.739}, "sites": [["Ti", "2a", 0, 0, 0], ["Fe", "2d", 0, 0, 0.5], ["Fe", "4i", 0, 0.3321, 0], ["Fe", "4j", 0, 0.3342, 0.5], ["Co", "4l", 0, 0.5, 0.2562], ["Co", "8n", 0, 0.1687, 0.2532]], "relaxed_in": "r²SCAN", "starting_structure": "a calculated one from the Alexandria database"}, "ground_state": {"method": "r²SCAN", "program": "dft", "energy_above_hull_meV_per_atom": 20, "magnetic_order": "ferrimagnetic"}, "notes_on_the_results": {"notes": ["By Löwdin's projections, Co1's d orbitals hold 7.78 electrons, and dxy + dx²−y² − (dxz + dyz)/2 − dz² is 0.00, with z along the axis of Vzz; Co2's d orbitals hold 7.78 electrons, and dxy + dx²−y² − (dxz + dyz)/2 − dz² is −0.01, with z along the axis of Vzz. These counts move charge from anions to cations, so they compare only between sites with like neighbours, and to about 0.03 electron. A positive imbalance makes Vzz more positive, but uneven p orbitals, which aren't counted, often outweigh it.", "Where the asymmetry is near 1, Vzz's sign and axis say little."]}, "run_times": {"this_property": ["r²SCAN single point with electric field gradients, 2 runs (12 atoms, spin-polarised): 31 s (576 k-points) and 2.4 min (1,344 k-points) on 16 vCPUs.", "r²SCAN single point (12 atoms, 576 k-points, spin-polarised): 73 s on 16 vCPUs (Intel Xeon).", "Together these used 65 vCPU-minutes."]}}